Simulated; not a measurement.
{"formula": "Ca3Ni2Sn3", "space_group": "Cmcm", "property": "Bader charges", "method": {"name": "r²SCAN, with Bader's analysis of the density", "program": "our DFT code", "known_error": "In our tests on over 100 crystals, our DFT code's and VASP's mean charges of an element differed by 0.01 e in the median, and by about 0.3 e at most, in perchlorates, where our DFT code's match a calculation with all the electrons."}, "notes": ["Sites are numbered by element in the order of the structure's list, and are given only where an element's atoms differ by 0.05 e or more.", "A Bader charge is not an oxidation state: in a salt it's usually smaller, and in an alloy it also counts how the atoms share the space.", "Our own script averages the atoms' charges, and gives any maximum of the density on a bond between two like atoms of a non-metal or metalloid to those atoms.", "Electrons between the atoms, as in an electride, count as an atom's unless the density has a maximum there.", "The values leave out spin–orbit coupling."], "values": {"mean_charges_e": {"Ca": 1.36, "Ni": -0.78, "Sn": -0.84}, "charges_of_unlike_sites_e": {"Sn1": -1.38, "Sn2": -0.57}, "mean_basin_volumes_Å3": {"Ca": 14.8, "Ni": 21.0, "Sn": 33.2}}, "structure": {"cell": {"a": 4.482, "b": 11.014, "c": 15.076}, "sites": [["Ca", "4c", 0, 0.1356, 0.25], ["Ca", "8f", 0, 0.4245, 0.1106], ["Ni", "8f", 0, 0.2871, 0.6004], ["Sn", "4c", 0, 0.8349, 0.25], ["Sn", "8f", 0, 0.1388, 0.0382]], "relaxed_in": "r²SCAN", "starting_structure": "a calculated one from the Alexandria database"}, "ground_state": {"method": "r²SCAN", "program": "our DFT code", "energy_above_hull_meV_per_atom": 8, "magnetic_order": "none"}, "run_times": {"this_property": ["Our DFT code, r²SCAN single point with Bader charges (16 atoms, 288 k-points): 34 s on 16 vCPUs (AMD EPYC)."]}}